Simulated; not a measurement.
{"formula": "LuC2", "space_group": "I4/mmm", "property": "relaxed structure and ground state", "method": {"name": "r²SCAN", "program": "ABINIT 10.8.3", "in_general": "The crystal is relaxed with density functional theory in ABINIT, a plane-wave PAW code, using r²SCAN, a meta-GGA functional, with spin. DFT starts from a learned potential's guess (PET-MAD or PET-OMat) where that lies near the starting structure, and from the starting structure too where the guess goes far. A few collinear magnetic orders are tried wherever a moment survives, and the relaxation keeps the starting symmetry unless such an order lowers it. All this is at 0 K, for perfectly ordered crystals, without zero-point energy, spin–orbit coupling, a Hubbard U or long-range dispersion forces. ABINIT's PAW files are the JTH set, which was made with PBE."}, "structure": {"cell": {"a": 3.586, "c": 6.042}, "sites": [["Lu", "2a", 0, 0, 0], ["C", "4e", 0, 0, 0.3923]], "relaxed_in": "r²SCAN", "starting_structure": "a calculated one from the Materials Project", "before_relaxation": {"space_group": "I4/mmm", "cell": {"a": 3.566, "c": 6.058}, "sites": [["Lu", "2a", 0, 0, 0], ["C", "4e", 0, 0, 0.3921]]}}, "values": {"volume_Å3_per_atom": 12.95, "density_g_per_cm3": 8.51, "formation_energy_eV_per_atom": -0.242, "band_gap_eV": 0.0, "magnetic_order": "none"}, "notes_on_the_results": {"notes": ["Relaxed LuC₂: space group I4/mmm, 3 atoms in the primitive cell, 12.95 Å³ per atom, 8.51 g/cm³", "Neighbours: Lu has 10 C (2 at 2.37 and 8 at 2.62 Å) and 4 Lu at 3.59 Å. C has 1 C at 1.30 Å and 5 Lu (1 at 2.37 and 4 at 2.62 Å).", "Formation energy: −0.242 eV per atom, from hcp Lu (space group P6_3/mmc) and graphite (space group P6_3/mmc).", "Magnetism: no moments. No lower state came from starting with parallel spins.", "Band gap (r²SCAN): none, so it is a metal. The density of states at the Fermi level, averaged over about 0.1 eV, is 0.22 per eV per atom."]}, "run_times": {"this_calculation": ["ABINIT, r²SCAN single point, 3 runs (3 atoms, light settings): from 55 s (600 k-points) to 2.7 min (600 k-points, spin-polarised) on 16 vCPUs (AMD EPYC), summing to 5.2 min.", "The learned potential PET-OMat, finite-difference Hessian to precondition DFT's relaxation, 2 runs (3 atoms): 13 to 14 s each on 4 vCPUs (AMD EPYC).", "ABINIT, r²SCAN relaxation, 2 runs (3 atoms, 2 steps): 83 s (576 k-points) and 2.8 min (15×15×15 k-mesh) on 16 vCPUs.", "ABINIT, r²SCAN single point with band energies (3 atoms, 1,152 k-points, bands at 307 k-points): 93 s on 16 vCPUs (AMD EPYC).", "Together these used 2.9 vCPU-hours."]}}